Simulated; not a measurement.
{"step": "CH3OH* → CH3O* + H*", "face": "TiN(100)", "about": "Part of a network of reactions for the thermal atomic layer deposition of TiN on itself. The slab was cut from the crystal at rev-vdW-DF2's lattice (a = 4.230 Å), and is 6.4 Å thick, with its lowest 50% of atoms held and N and Ti outermost. In rev-vdW-DF2 it had the lowest surface energy of 6 endings with the film's own formula, of 6 low-index faces that aren't polar, each in its smallest cell. In rev-vdW-DF2's tests of this slab with Cl, CO and an adatom, a finer k-mesh than the energies' moved an energy of adsorption by up to 0.03 eV (1.4%), a wider cell (where the site was the same) by 0.010 eV (0.5%), and more held layers by 0.12 eV (6.2%), where the percentages are of those energies' mean size. Its low work function can bring the program's warning of density in the vacuum, but 7.5 Å more vacuum moved the energies of NH₃, NH₂ and Br by under 0.001 eV (0.1% of their binding). Vibrations are taken on a rigid slab, so by the reduced mass the stretch of a bond to one of its N, other than H's, can be a quarter or more too low.", "method": "Plane-wave PAW DFT in our DFT code. rev-vdW-DF2 made the structures and vibrations, from starts that learned potentials proposed, and r²SCAN+rVV10, optB88-vdW and RPBE are single points on those structures. optB88-vdW is close kin to rev-vdW-DF2, so their agreement shows little, and RPBE has no dispersion, so it binds large fragments too weakly. A star marks what is adsorbed. Each fragment is alone in its cell on a clean face, where a film that grows is crowded and rough. Energies are electronic, with no zero-point energy unless they say so. The slab is Ti48N48, with its lowest 48 atoms held, in a cell of 1.07 nm² by 22.5 Å, with a dipole correction. Its k-mesh is 2×2 shifted for structures and 3×3 for energies, which are extrapolated from a Gaussian smearing of 0.2 eV. Each energy had a search for lower electronic states. rev-vdW-DF2's also tested for a magnet, and the other methods have spin only where it found one. Wavenumbers are with the slab held still, so by the reduced mass the stretch of a bond to one of its atoms is too low, by up to about half where that atom is much the lighter. Reactants and products are each at their lowest found, and apart, from runs that aren't among those timed here. Free molecules and solids were relaxed in rev-vdW-DF2 too, in cells and meshes of their own, and each method has one cutoff for them and the slab. Atoms count as bonded within 1.22 times the sum of their covalent radii plus 0.1 Å, and hollows of different stacking aren't told apart.", "search": "The learned potential PET-MAD began 18 scans and 40 guesses with the bonds half made, and refined the lowest, which it also tried at 24 other places. Another learned potential climbed from 32 copies of the lowest tops. DFT tried 1 of the lowest paths, and a lower one may exist. Moves between sites and conformers are taken to be faster than the step. One calculator jumped between all these structures, which is the likely cause of any warning on its trajectory's energy.", "known_errors": ["Against 15 barriers of small molecules on Ru, Rh, Ir and NiAl, derived from measurements (three are those of functionals that match molecular beams, one of them RPBE), the mean absolute error was 0.41 eV (46% of the mean size) in rev-vdW-DF2, 0.50 (55%) in r²SCAN+rVV10, 0.35 (39%) in optB88-vdW and 0.16 (18%) in RPBE. On average rev-vdW-DF2 put the 7 from the gas 0.56 eV (77%) too low, the 5 splittings on the surface 0.29 eV (31%) too low and the 3 recombinations 0.28 eV (22%) too high. In rev-vdW-DF2, 29 differences between them of over 0.2 eV (0.87 on average) were 58% off, and 86% had the right sign. So rev-vdW-DF2 missed our pass mark (0.2 eV and 25%, with differences under 50% off and 85% right in sign). RPBE met it. Trends between faces are barely tested. No measured case had a halogen, a precursor or a large ligand, or was on Mo or a silicide.", "A random 162 steps were searched again on PET-MAD alone, about three times as hard and from another seed. In rev-vdW-DF2 its top was over 0.1 eV lower (about 14% of a typical barrier) in 24, and that much higher in 11. Only 10 of the lower ones were converged saddles that lead to the products, and those were at most 0.5 eV lower.", "As a test of the program alone, VASP made r²SCAN+rVV10 single points on the same structures for 1099 steps of smaller fragments without spin. Its barriers differed from our DFT code's by a mean 0.004 eV (0.6% of their mean size), and by at most 0.03."], "outcome": "The top is a saddle that was converged on DFT's forces, with a negative curvature along its mode. DFT relaxations from its two sides gave the structures before and after it. Those could stop at 0.05 eV/Å, so either may be a shelf and no true minimum.", "top_above_the_reactants_eV": {"rev-vdW-DF2": 0.39, "r²SCAN+rVV10": 0.36, "optB88-vdW": 0.41, "RPBE": 0.45, "range": "0.09 eV, 22% of their mean size (0.05 eV without RPBE)"}, "top_above_the_free_molecule_eV": {"rev-vdW-DF2": -0.34, "r²SCAN+rVV10": -0.48, "optB88-vdW": -0.38, "RPBE": 0.31, "range": "0.79 eV, 209% of their mean size (0.14 eV without RPBE)", "signs": "differ, but only by RPBE's"}, "reaction_energy_eV": {"rev-vdW-DF2": -0.21, "r²SCAN+rVV10": -0.46, "optB88-vdW": -0.35, "RPBE": -0.29, "range": "0.25 eV, 76% of their mean size (0.25 eV without RPBE)", "signs": "agree"}, "rates": {"about": "By transition-state theory, at kT/h over the highest in free energy of the top and the two sides, with no tunnelling, diffusion or count of equivalent paths. Where two fragments meet, a constant is per site, and is to be multiplied by both coverages. The adsorbate's atoms vibrate harmonically on a rigid slab, with imaginary modes and those under 50 cm⁻¹ raised to that, which understates the entropy of what is loosely bound.", "°C": [200, 300, 400], "forward": {"rev-vdW-DF2_zero_point_change_to_the_top_eV": -0.16, "rev-vdW-DF2_prefactor_over_the_top_at_300_°C_per_s": "1.6e+12", "log10_rate_constant_per_s": {"rev-vdW-DF2": [9.8, 10.2, 10.5], "r²SCAN+rVV10": [10.0, 10.4, 10.7], "optB88-vdW": [9.5, 10.0, 10.3], "RPBE": [9.0, 9.6, 10.0], "range": [1.0, 0.8, 0.7], "range_without_RPBE": [0.5, 0.4, 0.4]}}, "backward": {"rev-vdW-DF2_zero_point_change_to_the_top_eV": 0.02, "rev-vdW-DF2_prefactor_over_the_top_at_300_°C_per_s": "1.4e+12", "log10_rate_constant_per_s": {"rev-vdW-DF2": [5.5, 6.7, 7.5], "r²SCAN+rVV10": [3.2, 4.8, 5.9], "optB88-vdW": [3.8, 5.2, 6.3], "RPBE": [4.0, 5.4, 6.4], "range": [2.3, 1.9, 1.6], "range_without_RPBE": [2.3, 1.9, 1.6]}}, "from_the_gas": {"about": "Of an ideal gas that is trapped at every collision, and then either leaves or takes this step, on 15 sites a nm².", "collisions_per_site_and_s_at_10_Pa": [14000.0, 13000.0, 12000.0], "log10_chance_per_collision": {"rev-vdW-DF2": [-0.1, -0.4, -0.8], "r²SCAN+rVV10": [0.0, 0.0, -0.2], "optB88-vdW": [0.0, -0.2, -0.5], "RPBE": [-6.5, -6.0, -5.6], "range": [6.5, 6.0, 5.4], "range_without_RPBE": [0.1, 0.4, 0.6]}}}, "in_rev-vdW-DF2": {"apart": {"CH3OH*": "O to 1 Ti", "CH3O*": "O to 1 Ti", "H*": "H to 1 Ti"}, "along_the_path": {"before": {"eV_against_the_top_on_the_structures_mesh": -0.39, "parting_O5–H6_Å": 0.98, "bonded": "O to 1 Ti"}, "top": {"eV_against_the_top_on_the_structures_mesh": 0.0, "parting_O5–H6_Å": 1.29, "bonded": "O to 1 Ti; H to 1 N and 1 Ti"}, "after": {"eV_against_the_top_on_the_structures_mesh": -0.27, "parting_O5–H6_Å": 2.1, "bonded": "O to 1 Ti; H to 1 N"}}, "at_the_top": {"bonds_to_the_slab_Å": {"O5–Ti(s)": [2.12], "H6–N(s)": [1.25], "H6–Ti(s)": [2.1]}, "own_bonds_Å": {"C1–H2": 1.1, "C1–H3": 1.12, "C1–H4": 1.1, "C1–O5": 1.41}, "bader_charge_e": -0.16, "bader_charges_e": {"C1": 0.54, "H2": 0.0, "H3": -0.05, "H4": -0.01, "O5": -1.14, "H6": 0.49}, "work_function_eV": {"clean": 3.17, "with_it": 3.27}, "d_band_centre_of_the_bonded_atoms_when_clean_eV": 0.79, "largest_move_of_a_slab_atom_Å": 0.16, "wavenumbers_cm-1": "975i 84 110 149 215 315 389 1041 1101 1135 1187 1410 1426 1439 1460 2778 2910 2950", "structure_Å": "C1 0.00 0.00 2.86; H2 -0.25 -0.42 3.85; H3 0.92 -0.51 2.50; H4 0.26 1.07 2.98; O5 -1.08 -0.16 1.97; H6 -0.86 -1.16 1.17; Ti(s) -1.14 0.54 -0.04; N(s) -0.69 -1.71 0.06"}}, "notes": ["No barrier was sought between the gas and its adsorbed state."], "run_times": ["a search for a fragment's poses with the learned potential PET-MAD (102 atoms): 117 s on 16 vCPUs (Intel Xeon).", "a search for a step's saddles with the learned potential PET-MAD (102 atoms): 499 s on 16 vCPUs (Intel Xeon).", "rev-vdW-DF2 search for a saddle and its ends in our DFT code, with the learned potential PET-MAD choosing the steps (102 atoms): 799 s on 16 vCPUs (Intel Xeon).", "rev-vdW-DF2 relaxation of a slab in our DFT code (96 atoms): 72 s on 16 vCPUs (Intel Xeon).", "rev-vdW-DF2 single point on a slab in our DFT code, with a search for lower electronic states, 3 runs (96 to 102 atoms): 50 to 317 s each on 16 vCPUs (AMD EPYC, Intel Xeon).", "r²SCAN+rVV10 single point on a slab in our DFT code, with a search for lower electronic states, 2 runs (96 to 102 atoms): 131 to 590 s each on 16 vCPUs (AMD EPYC, Intel Xeon).", "optB88-vdW single point on a slab in our DFT code, with a search for lower electronic states, 2 runs (96 to 102 atoms): 79 to 105 s each on 16 vCPUs (AMD EPYC, Intel Xeon).", "RPBE single point on a slab in our DFT code, with a search for lower electronic states, 2 runs (96 to 102 atoms): 47 to 116 s each on 16 vCPUs (Intel Xeon).", "searches for saddles and their ends with a learned potential, and not DFT (102 atoms): 13 s on one shared H100.", "rev-vdW-DF2 force constants of an adsorbate by finite differences in our DFT code (102 atoms): 465 s on 16 vCPUs (AMD EPYC)."]}